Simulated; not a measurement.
{"formula": "C10H9N3O2S", "space_group": "P-1", "property": "band gap", "method": {"name": "HSE06, without phonons or spin–orbit coupling, but for the values that name the coupling", "program": "dft", "known_error": ""}, "notes": ["HSE06's band edges were sought on its k-mesh, at points where the ground state's bands lie at or near their edges, and where its own levels pointed to a narrower gap. So a place that symmetry doesn't fix is usually taken from those bands, and is only rough.", "Coordinates of k are in the reciprocal axes of the conventional cell."], "structure": {"cell": {"a": 5.994, "b": 7.522, "c": 12.53, "alpha": 92.73, "beta": 107.65, "gamma": 111.99}, "sites": [["C", "2i", 0.0642, 0.3209, 0.4162], ["C", "2i", 0.0352, 0.0511, 0.6783], ["C", "2i", 0.1817, 0.1049, 0.3202], ["C", "2i", 0.2313, 0.2919, 0.3678], ["C", "2i", 0.1523, 0.8354, 0.5831], ["C", "2i", 0.1854, 0.7693, 0.9317], ["C", "2i", 0.2044, 0.0238, 0.6308], ["C", "2i", 0.3958, 0.7013, 0.0992], ["C", "2i", 0.4005, 0.2775, 0.9394], ["C", "2i", 0.3841, 0.7826, 0.8931], ["H", "2i", 0.1041, 0.4675, 0.4526], ["H", "2i", 0.0394, 0.2828, 0.9121], ["H", "2i", 0.0178, 0.7894, 0.8808], ["H", "2i", 0.3091, 0.079, 0.2819], ["H", "2i", 0.3975, 0.4145, 0.3659], ["H", "2i", 0.2804, 0.8119, 0.5443], ["H", "2i", 0.3936, 0.6611, 0.1807], ["H", "2i", 0.3703, 0.1472, 0.6293], ["H", "2i", 0.3743, 0.8098, 0.8079], ["O", "2i", 0.157, 0.6998, 0.2911], ["O", "2i", 0.2872, 0.4257, 0.7055], ["N", "2i", 0.1819, 0.2981, 0.8749], ["N", "2i", 0.1946, 0.7286, 0.035], ["N", "2i", 0.4075, 0.2376, 0.0428], ["S", "2i", 0.087, 0.2871, 0.7366]], "relaxed_in": "r²SCAN+rVV10", "starting_structure": "a measured one from the Crystallography Open Database"}, "values": {"band_gap_eV": 3.88, "gap_type": "indirect", "valence_top_at": "zone-boundary point k = (−0.5, 0.5, 0.5)", "conduction_bottom_at": "zone-boundary point k = (0, 0.5, 0)", "least_direct_gap_eV": 3.97, "least_direct_gap_at": "near k = (−0.38, 0.5, 0.39)", "band_gap_with_spin_orbit_eV": 3.88}, "ground_state": {"method": "r²SCAN+rVV10", "program": "dft", "energy_above_hull_meV_per_atom": 267, "band_gap_eV": 3.04, "magnetic_order": "none"}, "notes_on_the_results": {"notes": ["Spin–orbit coupling doesn't change the gap in r²SCAN on this structure, and so is taken not to change HSE06's.", "The remaining notes are on the crystal's structure and ground state.", "Its volume ends 5% smaller than in the measured structure from which it began. The calculation leaves out thermal and zero-point expansion."]}, "run_times": {"this_property": ["HSE06 single point with band energies (50 atoms, 16 k-points, bands at 5 k-points): 32 s on 16 vCPUs (Intel Xeon).", "r²SCAN single point, 2 runs (50 atoms): 8 s (24 k-points) and 22 s (100 k-points) on 16 vCPUs (Intel Xeon).", "r²SCAN single point with band energies, 3 runs (50 atoms, 24 k-points): from 9 s (bands at 15 k-points) to 24 s (bands at 114 k-points) on 16 vCPUs (AMD EPYC), summing to 51 s.", "r²SCAN+SOC single point with band energies (50 atoms, 24 k-points, with a search for the band edges over many further k-points): 29 s on 16 vCPUs (Intel Xeon).", "Together these used 38 vCPU-minutes.", "Of these, the runs added for a study of the band edges with spin–orbit coupling (methods run: r²SCAN, r²SCAN+SOC) used 29 vCPU-minutes.", "A calculation may also rest on runs that weren't added for it."]}}